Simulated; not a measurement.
{"formula": "CsXeF7", "space_group": "P2_13", "property": "large polarons", "method": {"name": "r²SCAN, by Fröhlich's model and Feynman's solution of it, from the band masses, the Born charges and the vibrations at Γ", "program": "dft", "known_error": "In our tests on six simple semiconductors and halides, the electrons' coupling lay within 20% of the value that follows from measurements in five (listed by Devreese, arXiv:cond-mat/0004497) and was half of it in CuCl (whose measured phonon we took from memory), and holes, edges of d or f bands and compounds of Pb, Bi or Po weren't tested."}, "notes": ["Spin–orbit coupling is left out. Where an edge is made of the levels of Xe, other than s levels, it can change that carrier's mass severalfold, and the other values change with the mass.", "Masses are in electron masses, at the polar phonons' energy from each band edge, and α is the Fröhlich coupling. The model leaves out short-range forces, which can trap a carrier whatever its α.", "Here k is in the reciprocal vectors of the cell that is given.", "The remaining notes are on the crystal's structure and ground state.", "The gap of a halide in r²SCAN is typically 25 to 35% too narrow, by our tests.", "With spin–orbit coupling a gap in r²SCAN is usually too narrow, so it needn't be nearer the real one than the gap without."], "caution": "The crystal's structure or ground state is in some doubt; see the notes after the results.", "structure": {"cell": {"a": 8.523}, "sites": [["Cs", "4a", 0.1008, 0.1008, 0.1008], ["Xe", "4a", 0.4024, 0.4024, 0.4024], ["F", "4a", 0.5432, 0.5432, 0.5432], ["F", "12b", 0.0868, 0.8208, 0.8464], ["F", "12b", 0.1082, 0.6986, 0.113]], "relaxed_in": "r²SCAN", "starting_structure": "a calculated one from the Materials Project"}, "values": {"electron_frohlich_coupling": 37.4, "electron_polaron_binding_meV": null, "electron_polaron_mass_m_e": null, "hole_frohlich_coupling": null, "hole_polaron_binding_meV": null, "hole_polaron_mass_m_e": null, "mean_longitudinal_polar_phonon_meV": 26}, "ground_state": {"method": "r²SCAN", "program": "dft", "energy_above_hull_meV_per_atom": 0, "magnetic_order": "none"}, "notes_on_the_results": {"notes": ["ε∞ is 2.43 and ε₀ is 6.57, and 1/ε∞ − 1/ε₀, as a mean over directions, is 0.258. The longitudinal polar modes that screen most lie between 10 and 70 meV. One mean stands for them only roughly.", "Electrons, at a point near k = (0.4, 0.33, 0.33): the conductivity mass is 25, and α uses ⟨√m⟩² = 32, over 2 bands. Summed over the polar modes, α is 37.40, and with a mean phonon of 26 meV the length √(ħ/2mω) is 2.1 Å. The polaron is bound by 3980 meV, and its mass is 1000000. The bands' mixing, which is left out, would make the polaron heavier. By direction and band, the masses run from about 10 to 100 or more, so one mass stands for them only roughly. The polaron's binding and mass count as no value, since so strongly coupled a carrier may well trap itself and hop, which a large polaron's model doesn't describe.", "Holes, at X: by our interpolation, one of their bands is flat, or curves the other way, in some direction, so no mass is given, and the model isn't applied.", "Each band within 0.12 eV of an edge is calculated out to 0.4 Å⁻¹ from it, and interpolated smoothly between the calculated directions. The conductivity mass is from the carriers' mean squared speed in those bands, by Boltzmann's weights. Their kT is set to two fifths of the phonons' energy, so that a parabolic band's current would be carried at that energy.", "For the coupling and the range of masses, a band is taken as a parabola in each direction, which understates α and the polaron's mass where it flattens further out. Where it doesn't reach the phonons' energy, the parabola is fitted where it comes nearest to that, and is rough. In the coupling, a split-off band counts by its Boltzmann factor at 300 K, or is left out if it's over 0.04 eV away and flat in some direction. A polaron's mass is the conductivity mass times the factor that Feynman's whole solution gives for the ellipsoid that best fits its band.", "The remaining notes are on the crystal's structure and ground state.", "The ground state's band edges weren't searched for again with spin–orbit coupling, so its gap with that may be too wide."]}, "run_times": {"this_property": ["r²SCAN DFPT Γ-point phonons, permittivity and Born charges with their ground state (36 atoms, 3×3×3 k-mesh, further k-points of its own for the field's response): 4.2 min on 16 vCPUs (Intel Xeon).", "r²SCAN single point with band energies, 2 runs (36 atoms, 3×3×3 k-mesh): 68 s (bands at 56 k-points) and 4.9 min (bands at 393 k-points) on 16 vCPUs (Intel Xeon).", "r²SCAN single point with band energies (36 atoms, 3×3×3 k-mesh, bands at 1 k-point): 29 s on 4 vCPUs (Intel Xeon).", "Together these used 2.8 vCPU-hours."]}}